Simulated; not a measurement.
{"formula": "NaCu4O(PO4)2Cl", "space_group": "P2_1/c", "property": "relaxed structure and formation energy", "method": {"name": "r²SCAN+U (U = 3 eV on Cu)", "program": "dft", "known_error": "On oxides, oxysalts and halides of mono- and divalent Cu in our tests, each left out of the fit of its elements' energies, it missed measured formation enthalpies by 0.02 eV per atom on average. Its competing phases and elements may have used any of our builds. Put on one zero, their energies agreed within 0.13 meV per atom in nine of ten, but about one magnetic run in fifty ended in another state."}, "notes": ["The hull is built from a list of measured and predicted phases of these elements, in the same method. Most of those were relaxed by a learned potential and then loosely by DFT, which in a few left the potential's cell as it was.", "The energies of the metals with a U, and of O₂, F₂ and Cl₂, each have a shift that is fitted to measured formation enthalpies.", "A label such as Cu1 counts that element's sites, in the structure's order.", "The formation energy is relative to bcc Na, Cu's fitted energy, black P (measured enthalpies usually start from red P or else from white P, which lies higher), O₂'s fitted energy and Cl₂'s fitted energy.", "Our list of phases has no other structure of this formula, so none was compared.", "In our tests on ten oxides and oxychlorides of divalent Cu, the gap in r²SCAN with a U missed measured ones by 0.4 eV on average, and was from 1.0 too narrow to 0.4 too wide.", "r²SCAN+U can choose the wrong magnetic order, or give one to a crystal that really has none."], "caution": "Some of these results are doubtful; see the notes after them.", "structure": {"cell": {"a": 8.434, "b": 6.403, "c": 16.52, "beta": 109.58}, "sites": [["Na", "4e", 0.3443, -0.0008, 0.3267], ["Cu", "2a", 0, 0, 0], ["Cu", "2c", 0, 0, 0.5], ["Cu", "4e", 0.1048, 0.2423, 0.664], ["Cu", "4e", 0.3036, 0.0038, 0.8473], ["Cu", "4e", 0.3275, 0.2464, 0.0534], ["P", "4e", 0.0356, 0.7451, 0.1901], ["P", "4e", 0.3835, 0.7361, 0.5159], ["O", "4e", 0.0168, 0.5539, 0.1315], ["O", "4e", 0.0599, 0.557, 0.6443], ["O", "4e", 0.0968, 0.2483, 0.5471], ["O", "4e", 0.1314, 0.2285, 0.7871], ["O", "4e", 0.1767, 0.7163, 0.2766], ["O", "4e", 0.2643, 0.5518, 0.512], ["O", "4e", 0.2972, 0.5566, 0.0174], ["O", "4e", 0.4319, 0.7194, 0.431], ["O", "4e", 0.4495, 0.2205, 0.9093], ["Cl", "4e", 0.4126, 0.2205, 0.7111]], "relaxed_in": "r²SCAN+U (U = 3 eV on Cu)", "before_relaxation": {"source": "a calculated one from the Materials Project", "space_group": "P2_1/c", "cell": {"a": 8.486, "b": 6.469, "c": 16.731, "beta": 109.38}, "sites": [["Na", "4e", 0.3434, 0.0011, 0.3268], ["Cu", "2a", 0, 0, 0], ["Cu", "2c", 0, 0, 0.5], ["Cu", "4e", 0.1049, 0.2399, 0.6644], ["Cu", "4e", 0.3059, 0.0032, 0.8471], ["Cu", "4e", 0.3283, 0.2487, 0.0552], ["P", "4e", 0.0379, 0.7466, 0.1912], ["P", "4e", 0.3816, 0.7351, 0.5162], ["O", "4e", 0.0197, 0.556, 0.1327], ["O", "4e", 0.0655, 0.557, 0.6458], ["O", "4e", 0.0947, 0.2499, 0.5467], ["O", "4e", 0.131, 0.2278, 0.7873], ["O", "4e", 0.1768, 0.7183, 0.2777], ["O", "4e", 0.2606, 0.5514, 0.5117], ["O", "4e", 0.2944, 0.5581, 0.0168], ["O", "4e", 0.432, 0.7198, 0.4321], ["O", "4e", 0.4538, 0.2201, 0.9085], ["Cl", "4e", 0.4128, 0.2199, 0.7099]]}}, "values": {"formation_energy_eV_per_atom": -1.702, "energy_above_hull_meV_per_atom": 0, "band_gap_eV": 2.0, "density_g_per_cm3": 4.1, "volume_Å3_per_atom": 12.36, "magnetic_order": "antiferromagnetic", "kind_of_order_is_decided_in_this_method": true, "net_moment_μB_per_formula_unit": 0.0, "dimensions_of_bonding": 3, "is_polar": false, "nearest_neighbours_Å": {"P–O": 1.52, "Cu–O": 1.84, "Na–O": 2.25, "Cu–Cl": 2.45}, "neighbours": {"Na": "4 O at 2.25 to 2.43 Å and 2 Cl at 2.73 and 2.82 Å [2 more O at 3.18 to 3.27 Å]", "Cu1": "6 O (2 at 1.86, 2 at 2.20 and 2 at 2.29 Å, the nearest two 180° apart) [CuO₆ octahedron, uneven bonds, angles 78 to 102°]", "Cu2": "6 O (2 at 1.84, 2 at 2.16 and 2 at 2.45 Å, the nearest two 180° apart) [CuO₆ octahedron, uneven bonds, angles 78 to 102°]", "Cu3 and Cu5": "4 O at 1.91 to 2.06 Å and 1 Cl at 2.45 to 2.47 Å", "Cu4": "4 O (2 at 1.91, 1 at 2.03 and 1 at 2.05 Å) and 1 Cl at 3.04 Å [1 more O at 2.87 Å]", "P1 and P2": "4 O at 1.52 to 1.59 Å", "O1, O2 and O6": "1 P at 1.52 to 1.54 Å and 2 Cu at 2.04 to 2.29 Å", "O3": "4 Cu (1 at 1.84, 1 at 1.86 and 2 at 1.91 Å)", "O4 and O8": "1 P at 1.58 to 1.59 Å, 2 Cu at 1.97 to 2.05 Å and 1 Na at 2.42 to 2.43 Å", "O5 and O9": "1 P at 1.53 Å, 1 Cu at 1.91 Å (P–O–Cu 137 to 139°) and 1 Na at 2.25 to 2.28 Å", "O7": "1 P at 1.52 Å and 2 Cu at 2.06 and 2.45 Å", "Cl": "3 Cu (1 at 2.45, 1 at 2.47 and 1 at 3.04 Å) and 2 Na at 2.73 and 2.82 Å"}, "shortest_distances_of_other_pairs_Å": {"Cu–Cu": 2.99, "Cu–P": 3.02, "Na–Cu": 3.23}, "lowest_mixture_of_other_formulas": [{"formula": "Cu4O2(PO4)Cl", "space_group": "Pbcm", "share_of_atoms": 0.353, "formation_energy_eV_per_atom": -1.33, "structure_is_by_analogy": true}, {"formula": "Cu3(PO4)2", "space_group": "P-1", "share_of_atoms": 0.319, "formation_energy_eV_per_atom": -1.772, "structure_is_from": "the Materials Project"}, {"formula": "Na6Cu9(PO4)8", "space_group": "P-1", "share_of_atoms": 0.27, "formation_energy_eV_per_atom": -2.004, "structure_is_from": "the Materials Project"}, {"formula": "NaCl", "space_group": "Fm-3m", "share_of_atoms": 0.059, "formation_energy_eV_per_atom": -2.086, "structure_is_from": "the Materials Project"}], "energy_above_that_mixture_meV_per_atom": -5}, "notes_on_the_results": {"notes": ["DFT reaches this structure both by itself and after a learned potential has taken the relaxation's first steps. No distortion of lower symmetry was looked for, except any that an order of spins or orbitals brings, so the crystal may be unstable against one.", "Through its 4 O and 2 Cl, Na shares a face with 1 Cu, edges with 3 Cu, and corners with 2 Na (Na–Cl–Na 146°), 3 Cu and 4 P. Through its 4 to 6 O and 0 to 1 Cl, each Cu shares a face with 0 to 1 Na, edges with 0 to 1 Na and 1 to 4 Cu, and corners with 0 to 1 Na, 0 to 2 Cu (Cu–O/Cl–Cu 116 to 140°) and 3 to 4 P. Through its 4 O, each P shares corners with 2 Na and 7 Cu.", "The relaxed crystal is itself among the listed phases, one from the Materials Project, and the Materials Project or the COD lists a sample in its space group.", "In its magnetic order, a distortion shifts atoms by up to 0.02 Å, which is averaged out in the structure that is given. Before that averaging, Cu2 has 6 O (2 at 1.84, 2 at 2.14 to 2.17 and 2 at 2.43 to 2.47 Å); Cu1 has 6 O (2 at 1.86 and 4 at 2.18 to 2.31 Å).", "Occupations of the d shells' natural orbitals, out of 1 for each spin, with U = 3 eV on Cu: Cu1, majority 1.00 × 2, 0.99 × 2, 0.98 and minority 1.00 × 2, 0.99 × 2, 0.29; Cu2, majority 1.00, 0.99 × 3, 0.98 and minority 1.00 × 2, 0.99 × 2, 0.30; Cu3, majority 1.00 × 3, 0.99 × 2 and minority 1.00 × 3, 0.99, 0.31; Cu4, majority 1.00 × 3, 0.99 × 2 and minority 1.00 × 3, 0.99, 0.29. Other sites are left out.", "The electrons with a U may settle in several states, and this is the lowest that a search found in this cell.", "Whether the band gap is direct is left open, since the calculated cell is nearly 2 copies of a smaller one, whose bands it folds together."]}, "run_times": {"relaxation_and_ground_state": ["The learned potential PET-MAD, first guess at the structure, which DFT may not use (68 atoms): 19 s on 4 vCPUs (Intel Xeon).", "r²SCAN+U single point, 3 runs (68 atoms, 12 k-points, spin-polarised): 51 to 91 s each on 4 vCPUs, summing to 3.8 min.", "r²SCAN+U single point, 91 runs: from 16 s (68 atoms, 12 k-points, spin-polarised, light settings) to 6.7 min (68 atoms, 48 k-points, spin-polarised) on 16 vCPUs, summing to 94 min.", "r²SCAN+U search for the lowest filling of the orbitals, 2 runs (68 atoms, 4 k-points, spin-polarised, light settings): 11 to 25 min each on 4 vCPUs.", "r²SCAN+U search for the lowest filling of the orbitals (68 atoms, 4 k-points, spin-polarised, light settings): 1.8 min on 16 vCPUs (Intel Xeon).", "r²SCAN+U relaxation, 4 runs (spin-polarised): from 62 s (68 atoms, 12 k-points, 6 steps) to 5.4 min (136 atoms, 24 k-points, 6 steps) on 16 vCPUs, summing to 11 min.", "r²SCAN+U relaxation (68 atoms, 9 k-points, spin-polarised, 6 steps): 2.8 min on 4 vCPUs (Intel Xeon 6975P-C).", "r²SCAN+U relaxation (68 atoms, 48 k-points, spin-polarised, 5 steps): 11 s on one H100 GPU.", "r²SCAN+U single point with band energies, 2 runs (68 atoms, 48 k-points, spin-polarised): 3.0 min (bands at 37 k-points) and 3.2 min (bands at 22 k-points) on 16 vCPUs (AMD EPYC).", "Together these used 33 vCPU-hours and 11 s of an H100."]}}